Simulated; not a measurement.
{"formula": "Rb2SnTeSe2", "space_group": "P-1", "property": "Mössbauer parameters", "of": {"nucleus": "119Sn"}, "method": {"name": "r²SCAN+rVV10", "program": "dft", "known_error": "In our tests its isomer shifts missed 27 measured ones by 0.12 mm/s on average, and its splittings were typically a quarter off, and too large for tin(II)."}, "notes": ["The parameters are for atoms at rest. Velocities are for the γ ray of 23.87 keV. The splitting has the sign of eQVzz, for the excited level's tabulated quadrupole moment Q of −132 mb (Stone, IAEA, INDC(NDS)-0833, 2021).", "The isomer shift is against CaSnO₃ or SnO₂, from the density at the nucleus by a straight line that is fitted to the measured shifts of 27 sites. How well it ranks similar crystals hasn't been tested.", "Spin–orbit coupling is left out, which can move the gradients at and beside Sn and Te. In our tests it moved some heavy elements' by next to nothing, and Bi's in Bi₂Se₃ by over half.", "Where the asymmetry is near 1, the signs and Vzz's axis say little.", "The remaining notes are on the crystal's structure and ground state.", "The gap in r²SCAN+rVV10 is typically 20 to 30% too narrow, by our tests."], "structure": {"cell": {"a": 7.321, "b": 8.022, "c": 9.195, "alpha": 74.8, "beta": 70.49, "gamma": 64.69}, "sites": [["Rb", "2i", 0.0849, 0.2083, 0.1288], ["Rb", "2i", 0.3105, 0.5652, 0.3419], ["Sn", "2i", 0.3679, 0.0575, 0.6906], ["Te", "2i", 0.3913, 0.7828, 0.9333], ["Se", "2i", 0.167, 0.3877, 0.7282], ["Se", "2i", 0.2586, 0.9739, 0.4827]], "relaxed_in": "r²SCAN+rVV10", "starting_structure": "a calculated one from the Open Quantum Materials Database"}, "values": {"sites": {"Sn": {"isomer_shift_mm_per_s": 1.6, "quadrupole_splitting_mm_per_s": 1.14, "Vzz_1e21_V_per_m2": -12.4, "asymmetry": 0.82, "Vzz_axis": "at 29° to its shortest bond (to Se)"}}}, "ground_state": {"method": "r²SCAN+rVV10", "program": "dft", "energy_above_hull_meV_per_atom": 5, "magnetic_order": "none"}, "notes_on_the_results": {"notes": ["By Löwdin's projections, Sn's valence shell holds 1.27 s and 2.15 p electrons, of which the p orbital along the axis of Vzz holds 0.76 electrons, and the two across it 0.69 each on average. These counts move charge from anions to cations, so they compare only between sites with like neighbours, and to about 0.03 electron. In our tests an imbalance of under 0.2 electron followed the gradient poorly. In a few test crystals an s electron was worth about +3.6 mm/s of shift, and a p electron −0.4."]}, "run_times": {"this_property": ["r²SCAN+rVV10 single point with electric field gradients (12 atoms, 100 k-points): 22 s on 16 vCPUs (Intel Xeon).", "r²SCAN+rVV10 single point (12 atoms, 100 k-points): 35 s on 16 vCPUs (Intel Xeon).", "Together these used 15 vCPU-minutes."]}}